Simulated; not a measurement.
{"formula": "LiGeBO4", "space_group": "I-4", "property": "point defect", "of": {"defect": "Sb on Ge's site"}, "method": {"name": "HSE06 supercell at one k-point, with the atoms held where r²SCAN left them after a search in PBEsol, and corrected for its size", "program": "VASP 6.6.1, with our DFT code for the band gap and the permittivities, and pydefect 0.10.1 for the correction"}, "notes": ["Charges from +1 to −1 were calculated, in a supercell of 91 atoms whose images lie 10.1 Å apart. There, at one mean-value k-point, away from Γ, VASP relaxed eleven defect structures with PBEsol, and then, with r²SCAN, the best at each charge that the defect held. A relaxation stops, often at its first step in the second functional, once it is predicted to gain under 4 meV more in the first or 8 meV in the second, and that gain is counted. One that runs out of steps may have up to 50 meV left. The size correction (after Kumagai and Oba) uses a static permittivity of 6.0 to 6.9 by axis.", "Only the nearest neighbours are listed, so longer bonds may be left out.", "The remaining notes are on the crystal's structure and ground state.", "The gap in r²SCAN is typically 20 to 30% too narrow, by our tests."], "caution": "Some of these results are doubtful; see the notes after them.", "structure": {"cell": {"a": 4.496, "c": 6.909}, "sites": [["Li", "2a", 0, 0, 0], ["Ge", "2b", 0, 0, 0.5], ["B", "2c", 0, 0.5, 0.25], ["O", "8g", 0.1706, 0.287, 0.3679]], "relaxed_in": "r²SCAN", "starting_structure": "a measured one from the Crystallography Open Database"}, "values": {"host_band_gap_eV": 6.79, "stable_charges": [1, -1], "further_charges_may_be_stable": true, "transition_levels": [{"charges": "+1/-1", "above_valence_band_eV": 3.98, "below_conduction_band_eV": 2.8}]}, "ground_state": {"method": "r²SCAN", "program": "our DFT code", "energy_above_hull_meV_per_atom": 0, "magnetic_order": "none"}, "notes_on_the_results": {"notes": ["VASP then ran HSE06 on three of the defect's structures and on the perfect cell, with the atoms held. Those are the states that were stable in r²SCAN or might become so, and the hybrid hasn't tested any other charge. The valence-band top is the perfect cell's highest level, moved by r²SCAN's step from its k-point to the true top, and the gap of 6.8 eV is HSE06's by our DFT code.", "As the Fermi level rises through the gap, the defect's charge goes from +1 to −1. (+1/−1) lies 3.98 eV above the valence-band top and 2.80 eV below the conduction-band bottom. It takes more than one electron at once, but there the charge 0 lies 0.08 eV higher, so near that a negative U isn't shown.", "Counting from the valence-band top, the study from r²SCAN's energies, in the same gap, has (+1/−1) at 3.94 eV.", "At a charge of +1, it has 4 O at 1.89 Å, where Ge had 4 O at 1.76 Å. At a charge of −1, it has 3 O at 1.99 to 2.02 Å, where Ge had 4 O at 1.76 Å (of which 1 O is now 2.59 Å away), and one O atom has moved 1.1 Å away from the defect's site.", "HSE06 often makes so wide a gap too narrow, by a few tenths of an eV or, in the widest, by over 2 eV, so levels may lie further from one edge or both than is given, and one just inside the true gap may be missed."], "on_the_method": {"known_error": "Twenty donors' levels were 0.13 eV from measured ones on average, but the eight deeper than 0.1 eV were 0.3 off and the worst 1.2."}}, "run_times": {"this_property": ["Our DFT code, r²SCAN single point (7 atoms, 5×5×5 k-mesh): 3 s on 4 vCPUs (AMD EPYC 9R45).", "Our DFT code, HSE06 single point with band energies (7 atoms, 75 k-points, bands at 3 k-points): 15 s on 16 vCPUs (AMD EPYC).", "Our DFT code, r²SCAN single point with band energies (7 atoms, 245 k-points, bands at 4 k-points): 6 s on 4 vCPUs (AMD EPYC).", "Our DFT code, r²SCAN DFPT Γ-point phonons, permittivity and Born charges with their ground state (7 atoms, 5×5×5 k-mesh, further k-points of its own for the field's response): 13 s on 4 vCPUs (AMD EPYC 9R45).", "pydefect, finite-size charge corrections, 12 runs: 2 s each on 4 vCPUs (Intel Xeon), summing to 24 s.", "Its runs, timed or not, include those on the perfect crystal, and the semilocal search for the defect's structures."]}}